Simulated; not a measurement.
{"title": "The residual resistivity of CoSi (B20) with vacancies on sites of Si, 6.2 for each 100 of all its sites, which is 12% of its Si sites: a null result", "composition, at.%": {"Co": 53.3, "Si": 46.7}, "the perfect crystal": "CoSi (B20), P2_13 (198)", "series": ["The residual resistivity of CoSi (B20) with vacancies on sites of Si", "The residual resistivity of CoSi (B20) with defects, about 6 for each 100 of all the crystal's sites", "The residual resistivity of silicides with vacancies on sites of Si, about 6 for each 100 of all the crystal's sites"], "method": "The Kubo–Greenwood formula, summed by our own script on the levels and velocities of plane-wave PAW DFT in VASP 6.6.1, in PBEsol, r²SCAN and LDA, all on structures that PBEsol relaxed at 400 eV on 2×2×2 k-points. Each method has one self-consistent run on each cell, on 8 other inequivalent k-points, at 400 eV, with a Gaussian smearing of 0.1 eV and the PBE PAW datasets Si and Co. The moments are collinear and began parallel, but were free to turn over, and no other magnetic order was tried. Each spin's resistivity is fitted alone, and the two are combined in parallel, as if no spin flipped. PBEsol comes first, since r²SCAN tends to overestimate metals' moments. Since weak moments are easily lost, each run's charge first settled without spin, and moments of 0.8 μB on each Co then had 20 steps of plain mixing, before Pulay's. The atoms' relaxation lacked that care, and may have had smaller moments or none. The perfect crystal was run without spin. A periodic cell conducts perfectly by itself, so each one's conductivity, as a mean over directions, was summed with an added scattering rate η of 0.1 to 0.5 eV (a Lorentzian's half width), and fitted to 1/(ρ + aη) + cη. The result is the cells' mean ρ, and the extrapolation is our own. The atoms are at rest, so it leaves out phonons, as well as grain boundaries, surfaces, spin–orbit coupling and localisation beyond the cell.", "structures found by": "Three supercells of different shapes each had 96 Co and 96 Si sites. In each, 12 random Si atoms were taken out. Each cell was shaken and relaxed on the learned potential PET-MAD, and PBEsol then relaxed its atoms and its cell. The disorder is frozen in, and wasn't annealed. We didn't calculate whether the crystal would hold so much, or would hold it in this form, so a real film may instead have other defects, clusters or a second phase.", "our tests": "We compared about 680 of our results with about 3 defects for each 100 sites, in PBEsol, with the dilute limit by another method and program, which they needn't match exactly. In hosts with ample carriers, about 530 defects with no spin gave a median of 0.99 times that limit, with four fifths between 0.78 and 1.22 times, and all between 0.3 and 2.5. Another 70 weak scatterers, whose limit is under 5 µΩ·cm, gave 0.8 to 2.3 times, and 34 that were run with spin 0.2 to 1.9. In semimetals and other hosts with few carriers, 46 gave 0.1 to 3.3 times. That leaves out the cases that we call unresolved and ten whose guests lay in another place, and no larger amount was compared. The functionals share these errors, so their spread is no bound on them.", "lab check": "This method narrowly passed its lab check on crystals. r²SCAN (or PBEsol, for three with moments) was off by a factor of 1.32 on average, where our limit for passing is 1.35, against the measured residual resistivities of 21 crystals with 2 to 26% of vacancies or solutes. It gave 0.6 to 1.3 times the measured value, but 3.5 times for one nitride whose perfect crystal is unstable. It put in the right order all ten pairs that differ only in amount, and whose measured values differ by over 20%. None had interstitials or exchanged atoms, and none was of NiAl, TiN, Ru, Mo, Rh or Ir.", "doubts": ["Some of these results are doubtful; see the notes after them."], "results": {"PBEsol": {"the residual resistivity, in µΩ·cm": null, "what the fit gave, which isn't to be taken as the resistivity, µΩ·cm": 171, "the same for the perfect crystal, which should give zero, µΩ·cm": 312.2, "the perfect crystal's states there": 0.16}, "r²SCAN": {"the residual resistivity, in µΩ·cm": null, "what the fit gave, which isn't to be taken as the resistivity, µΩ·cm": 402, "the same for the perfect crystal, which should give zero, µΩ·cm": 372.5, "the perfect crystal's states there": 0.15}, "LDA": {"the residual resistivity, in µΩ·cm": null, "what the fit gave, which isn't to be taken as the resistivity, µΩ·cm": 159, "the same for the perfect crystal, which should give zero, µΩ·cm": 290.7, "the perfect crystal's states there": 0.17}}, "the relaxed cells, in PBEsol": {"density, g/cm³": 6.74, "the perfect crystal's density, g/cm³": 6.85, "swelling over the perfect crystal with as many sites, % by volume (unsure by 0.5 points or more)": -2.4, "the largest principal strain of any cell against the perfect crystal, at equal volumes, % (unsure by up to 2 points)": 0.2, "shortest and typical distance from an atom of the first element to the nearest of the second, Å": {"Si–Si": [2.58, 2.66], "Si–Co": [2.19, 2.25], "Co–Co": [2.41, 2.64]}}, "the first cell": {"vectors, Å": [[-0.007, -8.689, -8.702], [0.0, -8.693, 8.705], [-13.067, -0.005, -0.005]]}, "notes_on_the_results": {"doubts": ["This method couldn't resolve the resistivity, so none is given. The perfect crystal should give zero, but on average over the functionals it gives over half as much as these cells, as the fit can take low transitions between a crystal's own bands for scattering.", "A relaxation stopped early, with forces of up to 0.34 eV/Å and pressures of up to 0.3 GPa."]}, "run_times": ["relaxations with the learned potential PET-MAD, and not DFT, 4 runs (180 to 192 atoms): 34 to 121 s each on 4 vCPUs (AMD EPYC).", "PBEsol test for moments, in VASP, 4 runs (180 to 192 atoms): 1,492 to 3,404 s each on 32 vCPUs (AMD EPYC, Intel Xeon).", "PBEsol relaxation, in VASP, 9 runs (180 to 192 atoms): 871 to 7,183 s each on 32 vCPUs (AMD EPYC, Intel Xeon).", "r²SCAN single point with optical matrix elements, in VASP, 6 runs (180 to 192 atoms): 1,811 to 13,263 s each on 32 vCPUs (AMD EPYC).", "PBEsol single point with optical matrix elements, in VASP, 6 runs (180 to 192 atoms): 1,399 to 5,587 s each on 32 vCPUs (AMD EPYC, Intel Xeon).", "LDA single point with optical matrix elements, in VASP, 6 runs (180 to 192 atoms): 865 to 4,607 s each on 32 vCPUs (AMD EPYC, Intel Xeon)."]}